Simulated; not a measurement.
{"formula": "P4O9", "space_group": "R-3c", "property": "spin–orbit splittings at the band edges", "method": {"name": "r²SCAN with spin–orbit coupling", "program": "dft", "known_error": "In our tests on 11 semiconductors with no atom heavier than tellurium, r²SCAN's split-off energies were typically 5% under the measured ones (in Carrier and Wei, arXiv:cond-mat/0403409), while its gaps are usually too narrow, and its spin splittings have had only one test against measurement (Sakano et al., arXiv:1205.3005)."}, "notes": ["The bands, and so the gap, were made self-consistent with spin–orbit coupling, with no atom moved.", "The crystal has an inversion, which with time reversal keeps every level twofold, so no band's spins are split.", "Coordinates of k are in the reciprocal axes of the conventional cell.", "The remaining notes are on the crystal's structure and ground state.", "In a crystal of molecules, the gap in r²SCAN+rVV10 was typically 35 to 45% narrower than by G₀W₀ in our tests."], "structure": {"cell": {"a": 9.487, "c": 24.557}, "sites": [["P", "12c", 0, 0, 0.0738], ["P", "36f", 0.059, 0.1934, 0.1718], ["O", "36f", 0.017, 0.4357, 0.6387], ["O", "36f", 0.0513, 0.1703, 0.8088], ["O", "36f", 0.0507, 0.1725, 0.1083]], "relaxed_in": "r²SCAN+rVV10", "starting_structure": "a calculated one from the Materials Project"}, "values": {"r²SCAN_gap_without_the_coupling_eV": 5.88, "r²SCAN_gap_with_the_coupling_eV": 5.88, "valence_top_at": "near k = (0, 0.02, 0.54)", "conduction_bottom_at": "near k = (0.42, 0, 0.92)", "valence_spin_splitting_meV": 0, "valence_spin_splitting_coefficient_α_eV_Å": 0, "conduction_spin_splitting_meV": 0, "conduction_spin_splitting_coefficient_α_eV_Å": 0}, "ground_state": {"method": "r²SCAN+rVV10", "program": "dft", "energy_above_hull_meV_per_atom": 48, "magnetic_order": "none"}, "notes_on_the_results": {"notes": ["Without the coupling, neither edge is a threefold level that lies clear of the other bands, so no split-off energy is given."]}, "run_times": {"this_property": ["r²SCAN single point, 2 runs (52 atoms): 24 s (16 k-points) and 62 s (4×4×4 k-mesh) on 4 vCPUs (Intel Xeon).", "r²SCAN single point with band energies (52 atoms, 16 k-points, bands at 28 k-points): 10 s on 16 vCPUs (AMD EPYC).", "r²SCAN single point with band energies (52 atoms, 16 k-points, bands at 36 k-points): 69 s on 4 vCPUs (Intel Xeon 6975P-C).", "r²SCAN+SOC single point with band energies (52 atoms, 16 k-points, with a search for the band edges over many further k-points): 37 s on 16 vCPUs (Intel Xeon).", "Together these used 23 vCPU-minutes."]}}